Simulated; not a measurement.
{"formula": "Mg6CrVO8", "space_group": "P4/mmm", "property": "surface energy and work function", "of": {"face": "(1 0 0)", "terminations": ["Mg4O4, with Mg2CrVO4 at 2.12 Å beneath it as cut", "Mg2CrVO4, with Mg4O4 at 2.13 Å beneath it as cut"]}, "method": {"name": "r²SCAN on a slab", "program": "dft", "known_error": "In our r²SCAN tests on four faces of Fe and Ni, work functions were 0.25 to 1.0 eV too low, and Fe's mean surface energy matched measurement; other magnets' are untested."}, "notes": ["The slab was started in the crystal's magnetic order, and no other was tried at the face.", "The surface stress is rough: in our test on one face of a metal, it went from 0.8 to 1.9 N/m with the mesh and the thickness.", "The moments are sizes, for each element's outermost atoms, however deep those lie. Each is within a sphere whose radius is about 0.4 of its atom's shortest bond, so a change in that bond at the face changes the value by that alone.", "The cut breaks 16.7 Mg–O (2.12 to 2.13 Å), 2.8 Cr–O (2.13 Å) and 2.8 V–O (2.13 Å) bonds per nm², for the two new faces together.", "The slab's two sides differ, so its energy and stress are their means, and any pair of numbers is in the order of the terminations.", "In r²SCAN+U (U = 1 eV on Cr and 1 eV on V) the crystal is a metal. Here it's relaxed and cut without the U, which our slabs keep only for closed shells, or for magnets with a clear gap. The slab's d or f electrons may still have settled in other orbitals than the crystal's, which isn't checked directly.", "The slab's atoms weren't shaken in DFT, so any distortion that orders the orbitals at the face may have been missed. In our tests with a U on six faces whose ions have a choice of orbitals, shaking lowered two surface energies, by 12 and 23%.", "The slab is bare and stoichiometric. A learned potential (PET-OMat) chose its cut and starting positions, from which r²SCAN relaxed it, with its middle held. A reconstruction may have been missed, and no other thickness was tried.", "The remaining notes are on the crystal's structure and ground state.", "Without a U, r²SCAN can turn an insulating oxide or halide with moments into a metal.", "r²SCAN can give a metal moments that are too large, or that the real one lacks, and can choose the wrong order.", "r²SCAN puts the magnetic metals Cr, Fe and Co too low in energy beside many of their compounds, so this crystal's energy above the hull may be too high."], "caution": "Some of these results are doubtful; see the notes after them.", "structure": {"cell": {"a": 4.251, "c": 8.463}, "sites": [["Mg", "1a", 0, 0, 0], ["Mg", "1b", 0, 0, 0.5], ["Mg", "4i", 0, 0.5, 0.2496], ["Cr", "1c", 0.5, 0.5, 0], ["V", "1d", 0.5, 0.5, 0.5], ["O", "2e", 0, 0.5, 0.5], ["O", "2f", 0, 0.5, 0], ["O", "2g", 0, 0, 0.2501], ["O", "2h", 0.5, 0.5, 0.249]], "relaxed_in": "r²SCAN", "starting_structure": "a calculated one from the Materials Project", "slab": {"atoms": 192, "thickness_A": 12.8, "surface_cell": {"a": 8.5, "b": 16.93, "gamma": 90.0}}}, "values": {"mean_surface_energy_J_per_m2": 0.92, "work_function_eV": [1.9, 2.01], "mean_tensile_surface_stress_averaged_over_directions_N_per_m": 4.4, "outer_atoms_move_out_from_slab_middle_A": [{"Mg": 0.01, "O": {"least": -0.03, "greatest": 0.14}}, {"Mg": -0.05, "Cr": 0.17, "V": 0.02, "O": -0.03}], "moment_within_spheres_of_topmost_atoms_μB": [{"Cr": 3.06, "V": 2.17}, {"Cr": 3.12, "V": 2.21}], "their_moment_within_spheres_in_the_crystal_μB": [{"Cr": 3.18, "V": 2.16}, {"Cr": 3.18, "V": 2.16}]}, "ground_state": {"method": "r²SCAN", "program": "dft", "energy_above_hull_meV_per_atom": 93, "magnetic_order": "antiferromagnetic"}, "notes_on_the_results": {"notes": ["Those differ slightly, which adds to the error of any difference between the runs, and can by itself fail a check.", "The remaining notes are on the crystal's structure and ground state.", "Another structure of this formula, one from the Materials Project in space group P4/mmm too but with its atoms arranged differently, lies 10 meV per atom below the crystal.", "In its magnetic order, a distortion shifts atoms by up to 0.01 Å, which is averaged out in the structure that is given."]}, "run_times": {"this_property": ["The learned potential PET-OMat, first guess at the structure, which DFT may not use (64 atoms): 10 s on 4 vCPUs (AMD EPYC).", "The learned potential PET-OMat, screening and relaxations of candidate slabs, 6 runs: from 8 s (at most 96 atoms) to 3.1 min (at most 200 atoms, 7 faces) on 16 vCPUs (Intel Xeon), summing to 6.6 min.", "r²SCAN relaxation in a fixed cell (64 atoms, 36 k-points, spin-polarised, cell with vacuum, 5 steps): 14 min on 16 vCPUs (Intel Xeon).", "r²SCAN relaxation in a fixed cell (192 atoms, 15 k-points, spin-polarised, cell with vacuum, 6 steps): 3.1 h on 32 vCPUs (Intel Xeon).", "r²SCAN single point (64 atoms, 81 k-points, spin-polarised, cell with vacuum): 8.6 min on 16 vCPUs (Intel Xeon).", "r²SCAN single point (192 atoms, 28 k-points, spin-polarised, cell with vacuum): 55 min on 32 vCPUs (Intel Xeon).", "r²SCAN single point, 5 runs (spin-polarised): from 3.5 min (64 atoms, 324 k-points) to 34 min (192 atoms, 21 k-points, cell with vacuum) on 16 vCPUs (Intel Xeon), summing to 83 min.", "r²SCAN relaxation in a fixed cell, 2 runs (192 atoms, 10 k-points, spin-polarised, cell with vacuum): 26 min (14 steps) and 37 min (16 steps) on 32 vCPUs (Intel Xeon).", "Together these used 192 vCPU-hours.", "These runs were for 4 cuts of its faces together."]}}